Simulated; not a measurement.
{"formula": "Ba2HBr2F", "space_group": "P-4m2", "property": "lattice thermal conductivity", "of": {"temperature_K": 300}, "method": {"name": "the phonons' Boltzmann equation with three-phonon, four-phonon and isotope scattering, and wave-like tunnelling between branches, on forces from r²SCAN+rVV10", "program": "The DFT code, phono3py 4.13 and FourPhonon 1.3, with our own scripts for the force constants", "known_error": "In our test of r²SCAN near 300 K on 44 crystals that are bonded in three dimensions, it lay typically 13% above single crystals' measured values and 50% above polycrystals', and one in ten was off by a factor of 2. None of those was a metal or a magnet, or held hydrogen."}, "notes": ["The crystal is taken as perfectly ordered, and any mixing of its elements on one kind of site, as in a solid solution, would usually lower the conductivity, and greatly if their masses differ widely.", "The conductivity is a mean over directions, for the perfect lattice as it is at 0 K, whether or not that survives to this temperature.", "The force constants were fitted to the forces in 156 randomly displaced supercells, with Born charges found by perturbation theory with r²SCAN.", "The strongest bonds set the cubic forces' share, which says little of a loosely held atom.", "The carriers' medians are weighted by the heat that each mode carries, and that of the free path needn't be the product of the other two. These medians follow whichever modes still carry the heat, so more scattering can raise them.", "Branches are counted from the lowest at each wavevector.", "The phonons' mesh has 2,025 wavevectors, and a listed mode's share of the heat is that of all its equivalent wavevectors together. The modes nearest Γ also stand for the longer waves that the mesh misses, so their shares, and those of the lowest frequencies, depend on the mesh. The four-phonon rates are sampled at random, so the lifetime and share of a mode that is scattered mostly that way can be far off.", "Tunnelling between branches is in the conductivity, and is left out of the shares of the heat and of the medians.", "Hydrogen's zero-point motion is large, and its effect on the force constants is left out. In our test, r²SCAN gave LiH 1.5 times its measured conductivity, and NaH 3 times a pressed pellet's.", "Wavevectors q are in the reciprocal axes of the conventional cell.", "The remaining notes are on the crystal's structure and ground state.", "The gap of a halide in r²SCAN+rVV10 is typically 25 to 35% too narrow, by our tests."], "structure": {"cell": {"a": 4.508, "c": 7.333}, "sites": [["Ba", "2g", 0, 0.5, 0.1921], ["H", "1a", 0, 0, 0], ["Br", "2g", 0, 0.5, 0.6541], ["F", "1b", 0.5, 0.5, 0]], "relaxed_in": "r²SCAN+rVV10", "starting_structure": "a calculated one from the Open Quantum Materials Database"}, "values": {"conductivity_W_per_m_K": 3.3, "conductivity_by_axis_W_per_m_K": {"a": 3.7, "b": 3.7, "c": 2.5}, "isotopically_pure_conductivity_W_per_m_K": 3.3, "conductivity_in_100_nm_grains_W_per_m_K": 2.6, "conductivity_by_axis_within_one_100_nm_grain_W_per_m_K": {"a": 2.9, "b": 2.9, "c": 2.0}, "frequency_below_which_heat_is_carried_in_100_nm_grains_cm-1": {"50%": 62, "90%": 101}, "percent_of_heat_by_the_lowest_three_branches_in_100_nm_grains": 69, "lattice_thermal_diffusivity_mm2_per_s": 2.3, "isochoric_heat_capacity_MJ_per_m3_K": 1.43, "heat_carriers": {"median_free_path_nm": 17, "median_speed_km_per_s": 1.7, "median_lifetime_ps": 11, "percent_of_heat_capacity_that_carries_half_the_heat": 4.8}, "frequency_below_which_heat_is_carried_cm-1": {"50%": 57, "90%": 98}, "percent_of_heat_by_frequency_cm-1": {"0 to 20": 10, "20 to 40": 18, "40 to 60": 27, "60 to 80": 24, "80 to 100": 13, "100 to 120": 7, "over 120": 2}, "percent_of_heat_by_branch": {"1": 24, "2": 22, "3": 28, "4": 5, "5": 6, "6": 4, "7 to 18": 13}, "modes_that_carry_the_most_heat": [{"branch": 3, "at": "q = (1/15, 0, 0)", "equivalent_wavevectors": 4, "frequency_cm-1": 18, "speed_km_per_s": 3.7, "lifetime_ps": 77, "percent_of_heat": 3.2}, {"branch": 3, "at": "q = (1/15, 0, 1/9)", "equivalent_wavevectors": 8, "frequency_cm-1": 26, "speed_km_per_s": 3.6, "lifetime_ps": 27, "percent_of_heat": 1.9}, {"branch": 3, "at": "q = (2/15, 1/15, 1/9)", "equivalent_wavevectors": 16, "frequency_cm-1": 45, "speed_km_per_s": 3.4, "lifetime_ps": 11, "percent_of_heat": 1.1}, {"branch": 2, "at": "q = (1/15, 1/15, 1/9)", "equivalent_wavevectors": 8, "frequency_cm-1": 18, "speed_km_per_s": 2.1, "lifetime_ps": 49, "percent_of_heat": 1.0}, {"branch": 1, "at": "q = (1/15, 0, 1/9)", "equivalent_wavevectors": 8, "frequency_cm-1": 12, "speed_km_per_s": 1.7, "lifetime_ps": 63, "percent_of_heat": 1.0}, {"branch": 3, "at": "q = (1/5, 1/15, 1/9)", "equivalent_wavevectors": 16, "frequency_cm-1": 59, "speed_km_per_s": 3.1, "lifetime_ps": 12, "percent_of_heat": 0.9}, {"branch": 3, "at": "q = (2/15, 0, 1/9)", "equivalent_wavevectors": 8, "frequency_cm-1": 40, "speed_km_per_s": 3.5, "lifetime_ps": 16, "percent_of_heat": 0.8}, {"branch": 3, "at": "q = (1/15, 1/15, 1/9)", "equivalent_wavevectors": 8, "frequency_cm-1": 32, "speed_km_per_s": 3.6, "lifetime_ps": 13, "percent_of_heat": 0.8}], "heat_capacity_weighted_anharmonic_linewidth_percent_of_frequency": 1.8, "cubic_forces_at_classical_thermal_displacements_percent_of_harmonic": 20, "four_phonon_percent_of_heat_carrying_phonons_scattering": 18, "tunnelling_percent_of_conductivity": 3}, "ground_state": {"method": "r²SCAN+rVV10", "program": "dft", "energy_above_hull_meV_per_atom": 0, "magnetic_order": "none"}, "notes_on_the_results": {"notes": ["The conductivity would be 28% higher without four-phonon scattering, and unchanged in the relaxation-time approximation.", "Our own correction for the longest sound waves, which phono3py's mesh samples poorly, gives 5% of the conductivity.", "The grains' walls are taken to scatter every phonon. The conductivity in grains includes 0.10 W/(m K) of tunnelling, which was calculated again with the walls' scattering added to the modes' widths. The values by axis within one grain include tunnelling.", "Tunnelling isn't calculated again for the mean values without four-phonon scattering and with one isotope of each element, but is held at 0.10 W/(m K).", "By the fitted force constants, the lowest optical mode at Γ is 76 cm⁻¹, moving the atoms mostly perpendicular to c, with 59% of its kinetic energy on Ba and 41% on Br; and the lowest mode of the waves that double the cell, at Z, is 35 cm⁻¹, moving the atoms mostly perpendicular to c, with 73% of its kinetic energy on Ba and 22% on Br. Under 40 cm⁻¹ the fit can be off by tens of cm⁻¹, and can hide a weak instability. A mode can be low because its atoms are heavy, so these shares needn't show which atom is held most loosely.", "A separate calculation of its harmonic spectrum, by frozen waves, found no imaginary mode at its own wavevectors."]}, "run_times": {"this_property": ["Drawing of randomly displaced supercells: 1 s on 4 vCPUs (AMD EPYC).", "r²SCAN+rVV10 single point, 160 runs: from 6 s (18 atoms, 2×2×2 k-mesh) to 30 s (30 atoms, 2×2×2 k-mesh) on 4 vCPUs (Intel Xeon), summing to 31 min.", "r²SCAN DFPT permittivity and Born charges with their ground state (6 atoms, 64 k-points, further k-points of its own for the field's response): 11 s on 4 vCPUs (Intel Xeon).", "phono3py and FourPhonon, phonon Boltzmann transport with three-phonon scattering and randomly sampled four-phonon processes, after a fit of force constants to given forces (6 atoms, 2,025 three-phonon q-points): 3.9 min on 16 vCPUs (AMD EPYC).", "Together these used 3.1 vCPU-hours."]}}